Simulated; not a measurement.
{"material": "amorphous SiO₂/largely crystalline HfO₂ with an oxide layer of 50% Ag and 50% Mg", "family": "dipole layers between amorphous silica and largely crystalline hafnia", "design": {"dopant": "Mg", "codopant": "Ag", "share": 50}, "added_cations_1e14_per_cm2": {"Ag": 3.63, "Mg": 3.63}, "method": "Learned potentials made this structure. NEP89 quenched the two films, and PET-MAD relaxed them, and then, with every mass set to 25 u, melted the middle of the stack at 5000 K, held it at 3200 K for 4.5 ps, cooled it to 1400 K in 9 ps and then to 100 K, and relaxed it. r²SCAN at 500 eV (PAW, Γ point, dipole correction) then relaxed it for up to 12 steps, towards 0.12 eV/Å. Atoms tagged 0 stayed where the potentials put them, and those tagged 2 moved as one body. The undoped stacks' and crystalline oxides' values were calculated beforehand in the DFT code, with the same PAW files. A threshold shift is the vacuum step of a blank, which is the same stack with a layer of HfO₂, less this stack's.", "check_against_measurements": "This method missed its check: for six elements, differences between mean shifts were 0.32 V off, where 0.25 was allowed and predicting no change gives 0.44. That supports a large change's direction, and not its size. The other quantities are unchecked. No measured shift was compared for Ag.", "limits": "There is no silicon channel, gate metal or fixed charge, and the layer was put at the interface by hand. The potentials have no explicit long-range electrostatics. PET-MAD's energies favour large dipoles more than r²SCAN's do, so it probably exaggerates differences between layers. The slab's free faces can set its gap. The melt's height is fixed by an assumed volume for each oxide, which the added thickness mostly repeats.", "note": "This is one small glass. Its step scatters from glass to glass by 0.6 to 1.2 V, depending on the layer, so only the mean of many is a prediction. A state's shares are as the DFT code divides it among the atoms, and another division would give other shares.", "zero_of_the_shifts": "The blank only adds HfO₂ to HfO₂, which should shift nothing, yet its vacuum step lies 0.26 ± 0.05 V from that of the stack with no layer, for an unknown cause. So the zero of these shifts is unsure by about that much, and those from the blank were mostly more negative than the measured ones.", "threshold_shift_of_all_cells_V": {"mean": -0.776, "standard_error": 0.081, "cells": 123, "mean_from_the_stack_with_no_layer": -0.506}, "r2SCAN": {"vacuum_step_hafnia_less_silica_eV": 0.584, "slab_gap_eV": 2.407, "highest_filled_state_shares": {"Si": 0.01, "O": 0.49, "Hf": 0.02, "Ag": 0.47, "Mg": 0.01}, "lowest_empty_state_shares": {"Si": 0.1, "O": 0.46, "Hf": 0.01, "Ag": 0.43, "Mg": 0.0}, "threshold_shift_V": -1.435, "largest_force_left_eV_per_angstrom": 0.116, "dopants": {"Ag": {"effective_coordination_number": 4.19, "oxygen_bond_angstrom": 2.444, "share_of_its_oxygens_on_Si": 0.68, "share_of_its_oxygens_on_Hf": 0.47}, "Mg": {"effective_coordination_number": 4.34, "oxygen_bond_angstrom": 2.016, "share_of_its_oxygens_on_Si": 0.25, "share_of_its_oxygens_on_Hf": 0.81}}, "Si_O_Si_bridges": 44, "oxygens_on_one_Si": 8, "O_O_bonds": 0}, "structure_from_the_learned_potentials": {"cell_angstrom": [10.5, 10.5, 28.0], "elements": "Si O Si O O O O O O Si O O O O Si Si O Si O Si O O O O Si O Si Si O O Si O O Si Si Si O O O Si O Si O O O Si Si Si Si O O O O O O O O O O O Si Si O O Si O O Si O O O O O O O Hf Hf O O Hf O O O Hf O O Hf O Hf O O Hf O Hf O O Hf Hf O O Hf O O Hf O O O O Hf Hf Hf O O O O O Hf O Hf O O O O O O O O Hf Hf O O O Hf Hf Hf O O O O O O Hf Hf O O O Ag Mg Mg O Ag O Ag Ag O O Mg Mg", "tags": "00010100001101010001111001111001111101100101001000011001000111011110001111212111112121212121211111221211212122221112212222211211122122121222122211111111111111", "positions_angstrom": [[9.522, 5.212, 6.306], [1.116, 10.161, 7.516], [8.882, 2.516, 6.299], [2.652, 9.732, 11.627], [2.77, 6.05, 5.473], [8.116, 2.922, 12.281], [8.828, 3.955, 5.522], [6.67, 3.954, 8.872], [2.35, 8.626, 5.591], [1.227, 9.735, 5.927], [9.831, 7.148, 10.259], [9.274, 5.102, 12.831], [7.623, 1.512, 6.032], [4.238, 8.388, 9.875], [9.323, 7.994, 6.245], [3.38, 4.429, 9.05], [2.025, 3.406, 5.211], [4.542, 7.228, 8.756], [2.175, 1.933, 7.262], [2.252, 0.526, 12.555], [8.496, 1.247, 10.363], [0.879, 1.812, 9.504], [2.399, 1.944, 11.697], [5.944, 7.46, 7.938], [6.15, 8.318, 6.558], [3.25, 0.707, 13.816], [10.099, 10.13, 13.962], [0.023, 8.171, 9.274], [2.869, 0.14, 9.224], [8.635, 5.38, 7.673], [1.447, 2.0, 5.804], [7.656, 9.341, 10.492], [6.08, 2.137, 10.786], [7.685, 9.388, 12.133], [9.233, 3.981, 11.691], [1.426, 2.798, 10.693], [1.71, 0.561, 5.084], [4.247, 3.102, 9.293], [6.75, 8.206, 12.637], [3.375, 7.465, 6.042], [9.518, 6.581, 5.463], [7.439, 1.686, 11.53], [7.717, 8.217, 6.138], [4.304, 5.75, 9.393], [3.365, 7.484, 7.667], [2.111, 4.739, 6.187], [2.837, 9.248, 10.076], [8.258, 4.146, 8.649], [6.875, 0.624, 7.198], [3.033, 4.495, 7.483], [9.944, 7.774, 7.752], [7.15, 0.412, 12.518], [0.186, 3.273, 11.591], [5.924, 9.937, 6.65], [8.842, 2.826, 7.897], [10.062, 9.731, 9.583], [4.935, 7.755, 5.586], [0.576, 4.932, 6.685], [10.242, 9.147, 5.557], [1.628, 8.267, 9.592], [8.596, 10.342, 9.572], [5.767, 2.667, 9.288], [5.98, 1.523, 8.19], [9.175, 9.326, 12.802], [6.407, 7.883, 14.248], [8.836, 4.372, 10.147], [0.706, 0.432, 13.051], [1.67, 0.915, 8.414], [10.326, 1.927, 5.927], [8.086, 10.448, 8.043], [2.117, 4.14, 10.04], [5.93, 9.323, 14.837], [0.692, 3.058, 16.334], [0.415, 9.078, 14.881], [1.44, 4.638, 22.912], [1.845, 1.638, 17.36], [8.445, 6.083, 21.382], [0.013, 0.655, 17.175], [1.65, 8.487, 18.468], [10.274, 9.976, 18.705], [5.343, 6.704, 14.342], [2.047, 3.22, 18.523], [6.688, 2.247, 20.906], [1.159, 4.844, 17.33], [1.433, 2.194, 22.849], [3.31, 5.132, 17.212], [3.189, 3.49, 22.488], [1.345, 5.728, 19.158], [6.69, 3.497, 22.492], [9.839, 5.683, 17.154], [4.943, 9.889, 22.909], [3.768, 4.214, 18.951], [10.187, 7.49, 20.891], [3.318, 9.547, 18.964], [8.46, 0.234, 19.218], [1.562, 0.502, 19.232], [8.44, 7.059, 16.723], [6.558, 10.258, 18.539], [6.693, 10.217, 21.095], [8.446, 9.895, 22.906], [6.112, 2.857, 16.533], [3.193, 4.961, 21.097], [4.847, 5.899, 19.345], [6.42, 7.004, 18.784], [10.189, 10.216, 21.085], [5.282, 3.253, 18.295], [3.188, 2.24, 20.901], [9.948, 8.33, 17.539], [4.943, 0.832, 21.386], [10.193, 8.744, 22.475], [1.441, 0.828, 21.374], [10.182, 2.244, 20.895], [5.055, 8.621, 18.664], [1.548, 6.338, 15.908], [7.98, 3.162, 16.154], [8.441, 2.202, 22.858], [4.943, 6.08, 21.385], [9.059, 0.604, 14.725], [3.194, 8.742, 22.479], [6.703, 7.495, 20.9], [3.196, 7.488, 20.896], [3.195, 10.213, 21.088], [4.937, 4.641, 22.917], [7.888, 7.457, 14.843], [5.682, 1.875, 14.649], [1.442, 7.447, 22.844], [4.798, 0.548, 19.27], [1.542, 8.305, 16.386], [3.898, 2.746, 14.458], [8.452, 7.451, 22.857], [6.692, 4.968, 21.103], [7.375, 8.575, 17.748], [8.441, 0.836, 21.38], [1.442, 6.075, 21.378], [3.756, 5.91, 15.366], [4.936, 2.198, 22.862], [8.328, 6.463, 19.266], [4.948, 7.448, 22.855], [8.442, 4.645, 22.913], [10.192, 4.962, 21.092], [5.074, 4.213, 15.38], [6.698, 8.745, 22.485], [10.188, 3.491, 22.484], [1.444, 9.889, 22.899], [2.892, 10.203, 16.996], [6.556, 0.825, 16.903], [0.746, 4.936, 13.884], [9.524, 2.026, 16.08], [4.068, 9.881, 15.302], [3.334, 8.035, 15.541], [10.044, 7.176, 12.515], [2.894, 4.553, 14.13], [7.702, 6.991, 9.618], [7.77, 4.803, 14.645], [6.759, 6.075, 17.077], [3.39, 2.195, 16.195], [7.023, 0.465, 14.892], [10.241, 6.81, 18.962]]}, "structure_after_r2SCAN": {"cell_angstrom": [10.5, 10.5, 28.0], "elements": "Si O Si O O O O O O Si O O O O Si Si O Si O Si O O O O Si O Si Si O O Si O O Si Si Si O O O Si O Si O O O Si Si Si Si O O O O O O O O O O O Si Si O O Si O O Si O O O O O O O Hf Hf O O Hf O O O Hf O O Hf O Hf O O Hf O Hf O O Hf Hf O O Hf O O Hf O O O O Hf Hf Hf O O O O O Hf O Hf O O O O O O O O Hf Hf O O O Hf Hf Hf O O O O O O Hf Hf O O O Ag Mg Mg O Ag O Ag Ag O O Mg Mg", "tags": "00010100001101010001111001111001111101100101001000011001000111011110001111212111112121212121211111221211212122221112212222211211122122121222122211111111111111", "positions_angstrom": [[9.522, 5.212, 6.306], [1.116, 10.161, 7.516], [8.882, 2.516, 6.299], [2.575, 9.693, 11.566], [2.77, 6.05, 5.473], [8.129, 2.868, 12.268], [8.828, 3.955, 5.522], [6.67, 3.954, 8.872], [2.35, 8.626, 5.591], [1.227, 9.735, 5.927], [9.877, 7.13, 10.31], [9.182, 5.142, 12.762], [7.623, 1.512, 6.032], [4.233, 8.39, 9.862], [9.323, 7.994, 6.245], [3.375, 4.431, 9.052], [2.025, 3.406, 5.211], [4.542, 7.228, 8.756], [2.175, 1.933, 7.262], [2.189, 0.498, 12.469], [8.487, 1.218, 10.345], [0.87, 1.815, 9.489], [2.397, 1.938, 11.651], [5.944, 7.46, 7.938], [6.15, 8.318, 6.558], [3.188, 0.624, 13.717], [10.023, 10.086, 13.748], [0.016, 8.145, 9.284], [2.876, 0.133, 9.198], [8.635, 5.38, 7.673], [1.447, 2.0, 5.804], [7.612, 9.298, 10.347], [6.073, 2.144, 10.778], [7.632, 9.324, 11.981], [9.207, 3.973, 11.692], [1.406, 2.81, 10.68], [1.71, 0.561, 5.084], [4.242, 3.106, 9.281], [6.702, 8.104, 12.394], [3.375, 7.465, 6.042], [9.518, 6.581, 5.463], [7.425, 1.653, 11.509], [7.717, 8.217, 6.138], [4.296, 5.752, 9.392], [3.365, 7.484, 7.667], [2.111, 4.739, 6.187], [2.819, 9.227, 10.03], [8.258, 4.146, 8.649], [6.875, 0.624, 7.198], [3.033, 4.495, 7.483], [9.944, 7.774, 7.752], [7.082, 0.331, 12.406], [0.168, 3.278, 11.577], [5.924, 9.937, 6.65], [8.842, 2.826, 7.897], [10.076, 9.715, 9.578], [4.935, 7.755, 5.586], [0.576, 4.932, 6.685], [10.242, 9.147, 5.557], [1.632, 8.24, 9.524], [8.609, 10.322, 9.549], [5.763, 2.671, 9.284], [5.98, 1.523, 8.19], [9.136, 9.279, 12.582], [6.358, 7.807, 14.014], [8.824, 4.365, 10.14], [0.625, 0.459, 12.899], [1.67, 0.915, 8.414], [10.326, 1.927, 5.927], [8.086, 10.448, 8.043], [2.104, 4.145, 10.026], [5.873, 9.252, 14.57], [0.681, 3.008, 15.978], [0.365, 8.98, 14.574], [1.37, 4.61, 22.589], [1.816, 1.575, 17.062], [8.375, 6.055, 21.059], [-0.023, 0.619, 16.863], [1.576, 8.407, 18.191], [10.205, 9.957, 18.401], [5.317, 6.608, 14.067], [1.964, 3.157, 18.225], [6.618, 2.219, 20.583], [1.105, 4.779, 17.054], [1.364, 2.166, 22.526], [3.234, 5.045, 16.928], [3.119, 3.462, 22.165], [1.292, 5.677, 18.864], [6.62, 3.469, 22.169], [9.801, 5.64, 16.851], [4.873, 9.861, 22.586], [3.679, 4.157, 18.691], [10.117, 7.462, 20.568], [3.247, 9.457, 18.712], [8.395, 0.206, 18.893], [1.505, 0.451, 18.918], [8.402, 7.021, 16.47], [6.482, 10.189, 18.276], [6.623, 10.189, 20.772], [8.376, 9.867, 22.583], [6.033, 2.786, 16.317], [3.123, 4.933, 20.774], [4.768, 5.85, 19.024], [6.343, 6.943, 18.463], [10.12, 10.188, 20.762], [5.215, 3.215, 18.071], [3.118, 2.212, 20.578], [9.891, 8.324, 17.223], [4.873, 0.804, 21.063], [10.123, 8.716, 22.152], [1.371, 0.8, 21.051], [10.112, 2.216, 20.572], [4.982, 8.557, 18.364], [1.513, 6.291, 15.643], [7.904, 3.078, 15.963], [8.371, 2.174, 22.535], [4.873, 6.052, 21.062], [8.975, 0.53, 14.521], [3.125, 8.714, 22.156], [6.633, 7.467, 20.577], [3.127, 7.46, 20.573], [3.125, 10.185, 20.765], [4.867, 4.613, 22.594], [7.851, 7.442, 14.596], [5.671, 1.869, 14.343], [1.373, 7.419, 22.521], [4.706, 0.478, 18.958], [1.513, 8.261, 16.123], [3.872, 2.699, 14.207], [8.383, 7.423, 22.534], [6.622, 4.94, 20.78], [7.302, 8.527, 17.463], [8.371, 0.808, 21.057], [1.372, 6.047, 21.055], [3.708, 5.838, 15.105], [4.866, 2.17, 22.539], [8.279, 6.44, 18.913], [4.878, 7.42, 22.532], [8.372, 4.617, 22.59], [10.122, 4.934, 20.769], [5.027, 4.166, 15.145], [6.628, 8.717, 22.162], [10.119, 3.463, 22.161], [1.374, 9.861, 22.576], [2.805, 10.108, 16.714], [6.41, 0.744, 16.634], [0.627, 4.788, 13.918], [9.476, 2.006, 15.816], [4.036, 9.802, 15.099], [3.31, 7.958, 15.288], [10.282, 7.141, 12.63], [2.865, 4.484, 13.853], [7.703, 6.842, 9.942], [7.494, 4.815, 14.499], [6.685, 6.039, 16.746], [3.423, 2.127, 15.971], [6.941, 0.414, 14.675], [10.209, 6.792, 18.653]]}, "run_times": ["melt and quench of 2 cells with the learned potential PET-MAD, 64 runs (158 atoms): 2,712 to 5,168 s each on 4 vCPUs (AMD EPYC, Intel Xeon).", "r²SCAN relaxation, 124 runs (158 atoms): 103 to 993 s each on 16 vCPUs (AMD EPYC, Intel Xeon).", "HSE06 single point, 3 runs (158 atoms): 887 to 1,082 s each on 16 vCPUs (Intel Xeon)."]}